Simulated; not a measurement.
{"formula": "YbTaO4", "space_group": "C2/c", "property": "orbital make-up of the electronic states", "method": {"name": "r²SCAN, with Löwdin's projections of the states", "program": "our DFT code", "known_error": "In our tests on 61 crystals, our DFT code and VASP agreed within 0.05 eV on a centre and 1 point on a share nine times in ten, but another choice of orbitals often changes a share by 10 to 60% of itself, and typically moves a centre by 0.1 eV, or by 0.3 for an early metal's d and 0.7 for a metal's p."}, "notes": ["Our DFT code projects the states on free atoms' orbitals, made orthogonal by Löwdin's method, and our own script averages over energy, so counts and shares are approximate.", "A shell's centre is the mean energy of the middle 80% of its filled states, over all its element's atoms, and its marks are the means around their 10% and 90% points. Its count includes its share of the bonds, so a formally empty shell has one too.", "What a shell has below the lowest energy that is counted, as in the 2s bands of N, O and F, is left out, so its count can be short.", "Energies are from the valence-band top, and states are counted down to −12 eV. A shell may have gaps between its marks, so its centre is a mean and needn't be a level. Weight in a distant band can pull a mark far out, and the centre too.", "The shares of the highest filled and the lowest empty state are means over any states that are degenerate with them. Those within 0.3 eV can differ, since a flatter band nearby can outweigh that state.", "The rest of the states lies in shells that aren't named, such as most elements' outer s, or in no orbital, as between the atoms. Most metals' empty p shells aren't projected on, so their neighbours' counts and shares take in part of that weight.", "The d shell of Yb is wide enough to take in part of the neighbours' states, so its weight in the filled states can be too high.", "These states are calculated without spin–orbit coupling, which would split Ta 5d and Yb 4f.", "The remaining notes are on the crystal's structure and ground state.", "r²SCAN binds trivalent Yb too weakly, by about 0.6 eV for each Yb atom beyond its usual error, and divalent YbCl₂ by 0.4, in our tests against measurement. It also puts Yb's filled 4f levels too high, which narrows the gap of a compound of divalent Yb or closes it.", "Beside the open 4f shell of trivalent Ce, Eu or Yb, the gap in r²SCAN usually opens at the 4f levels, and was 4 to 8 times too narrow in our tests on five oxides.", "With spin–orbit coupling a gap in r²SCAN is usually too narrow, so it needn't be nearer the real one than the gap without.", "r²SCAN can choose the wrong magnetic order, or give one to a crystal that really has none."], "caution": "The crystal's structure or ground state is in some doubt; see the notes after the results.", "values": {"filled_shells": {"Yb 5d": {"electrons_per_atom": 1.1, "centre_eV": -3.46, "lower_mark_eV": -5.0, "upper_mark_eV": -1.4}, "Yb 4f": {"electrons_per_atom": 13.0, "centre_eV": -1.32, "lower_mark_eV": -2.4, "upper_mark_eV": -0.3}, "Ta 5d": {"electrons_per_atom": 2.4, "centre_eV": -3.89, "lower_mark_eV": -5.0, "upper_mark_eV": -1.9}, "O 2p": {"electrons_per_atom": 4.9, "centre_eV": -2.61, "lower_mark_eV": -4.7, "upper_mark_eV": -0.8}}, "shares_within_0.3_eV_of_the_valence_band_top_percent": {"Yb 4f": 79, "O 2p": 19, "Ta 5d": 1, "the rest": 1}, "shares_within_0.3_eV_of_the_conduction_band_bottom_percent": {"Yb 4f": 92, "O 2p": 6, "Ta 5d": 1, "the rest": 1}, "shares_of_the_highest_filled_state_percent": {"O 2p": 50, "Yb 4f": 48, "the rest": 1}, "shares_of_the_lowest_empty_state_percent": {"Yb 4f": 95, "O 2p": 3, "Ta 5d": 1, "the rest": 1}, "other_spins_edge_below_the_valence_band_top_eV": 0.28, "other_spins_edge_above_the_conduction_band_bottom_eV": 3.43, "top_and_bottom_have_opposite_spins": false}, "structure": {"cell": {"a": 6.937, "b": 10.814, "c": 5.037, "beta": 131.05}, "sites": [["Yb", "4e", 0, 0.1308, 0.25], ["Ta", "4e", 0, 0.6038, 0.25], ["O", "8f", 0.1614, 0.2876, 0.6629], ["O", "8f", 0.2448, 0.4693, 0.2149]], "relaxed_in": "r²SCAN", "starting_structure": "a calculated one from the Materials Project"}, "ground_state": {"method": "r²SCAN", "program": "our DFT code", "energy_above_hull_meV_per_atom": 0, "magnetic_order": "ferromagnetic", "kind_of_order_is_decided_in_this_method": false}, "notes_on_the_results": {"notes": ["The remaining notes are on the crystal's structure and ground state.", "The magnetic order is undecided, since the lowest states are too close to rank with confidence.", "The gap depends on the order: in r²SCAN and on the same k-points, another state, with opposed spins and no net moment, has a gap that is 0.12 eV wider."]}, "run_times": {"this_property": ["Our DFT code, r²SCAN single point with density of states (12 atoms, 7×7×7 k-mesh, 12×12×12 k-mesh for the density of states, spin-polarised): 84 s on 16 vCPUs (AMD EPYC)."]}}